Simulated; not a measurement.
{"formula": "Eu3Fe5O12", "space_group": "Ia-3d", "property": "relaxed structure and ground state", "method": {"name": "BLYP", "program": "dft", "in_general": "The crystal is relaxed with density functional theory in a plane-wave PAW code, using BLYP, a GGA functional, with spin. DFT starts from a learned potential's guess (PET-MAD or PET-OMat) where that lies near the starting structure, and from the starting structure too where the guess goes far. A few collinear magnetic orders are tried wherever a moment survives, and the relaxation keeps the starting symmetry unless such an order lowers it. All this is at 0 K, for perfectly ordered crystals, without zero-point energy, spin–orbit coupling, a Hubbard U or long-range dispersion forces.", "caveats": ["The ground state's runs didn't search the filling of the open d or f shell, so a state of lower energy, perhaps with a gap, may have been missed."]}, "notes": ["Eu's 4f electrons are in the valence. Functionals often place such levels poorly, and we haven't tested BLYP on them."], "caution": "Some of these results are doubtful; see the notes after them.", "values": {"volume_Å3_per_atom": 12.82, "density_g_per_cm3": 6.0, "formation_energy_eV_per_atom": -2.084, "band_gap_eV": 0.0, "magnetic_order": "ferrimagnetic", "net_spin_moment_μB_per_formula_unit": 23.0, "largest_atomic_spin_moment_μB": 6.17}, "structure": {"cell": {"a": 12.707}, "sites": [["Eu", "24c", 0.125, 0, 0.25], ["Fe", "16a", 0, 0, 0], ["Fe", "24d", 0.375, 0, 0.25], ["O", "96h", 0.0307, 0.0521, 0.6501]], "relaxed_in": "BLYP", "starting_structure": "a measured one from the Crystallography Open Database", "before_relaxation": {"space_group": "Ia-3d", "cell": {"a": 12.497}, "sites": [["Eu", "24c", 0.125, 0, 0.25], ["Fe", "16a", 0, 0, 0], ["Fe", "24d", 0.375, 0, 0.25], ["O", "96h", 0.0278, 0.0555, 0.6485]]}}, "measured": ["Measured at an unlisted temperature: a = 12.497 Å (Izvestiya Akademii Nauk SSSR, Neorganicheskie Materialy 9, 809, 1973; COD 1525933). The relaxed volume is 5.1% larger. In the measured cell, the relaxed fractional coordinates put every atom within 0.06 Å of its measured place."], "notes_on_the_results": {"notes": ["Relaxed Eu₃Fe₅O₁₂: space group Ia-3d, 80 atoms in the primitive cell, 12.82 Å³ per atom, 6.00 g/cm³", "Neighbours: Eu has 8 O (4 at 2.44 and 4 at 2.56 Å). Fe1 has 6 O at 2.06 Å [FeO₆ octahedron, angles 86 to 94°]. Fe2 has 4 O at 1.87 Å [FeO₄ tetrahedron, angles 100 to 114°]. O has 2 Fe at 1.87 and 2.06 Å (130° apart) and 2 Eu at 2.44 and 2.56 Å. The shortest Eu–Fe distance is 3.18 Å, Fe–Fe 3.55 Å and Eu–Eu 3.89 Å.", "Formation energy: −2.084 eV per atom, from bcc Eu (space group Im-3m, antiferromagnetic in BLYP), ferromagnetic bcc Fe (space group Im-3m) and O₂ molecules.", "A moment of about 6 μB marks Eu as trivalent, or nearly so. The real trivalent ion has no moment in its ground state, since its orbital moment, which is left out here, cancels its spin. Functionals also tend to put its one empty majority-spin 4f level too low, which can make a gap far too narrow.", "Magnetism: undecided, since the lowest states are too close to rank with confidence. One has a net moment of 13.3 μB per formula unit, and the results here are for another, which is ferrimagnetic, with a net moment of 23.00 μB per formula unit (μ₀M = 1.045 T). Fe spins are opposed in all of the Fe1–Fe2 pairs at 3.55 Å and in none of the Fe2–Fe2 pairs at 3.89 Å. The moments within atomic spheres, whose radii are about 0.4 of each atom's shortest bond and so grow with it, are Eu 6.17, Fe1 −3.50, Fe2 3.14, O 0.05 μB.", "This is the lowest state found from 102 collinear starts. On one structure close to the final one, rougher runs with fewer k-points give the states these energies in meV per Eu or Fe atom, by the share of pairs that are opposed: this order (all of Fe1–Fe2 at 3.55 Å and none of Eu–Fe2 at 3.18 Å), −215; all of Fe1–Fe2 at 3.55 Å and all of Eu–Fe2 at 3.18 Å, −207; 2/3 of Fe1–Fe2 at 3.55 Å and none of Eu–Fe2 at 3.18 Å, −148; Eu opposed to Fe (none of Fe1–Fe2 at 3.55 Å and all of Eu–Fe2 at 3.18 Å), −49; parallel, 0. With each relaxed and with the full k-points, this state lies 156 meV per Eu or Fe atom below parallel spins. The list leaves out further states, from −135 up.", "Band gap (BLYP): none, or under 0.05 eV. Its Fermi level lies about 0.3 eV below a gap of about 0.5 eV, with 12 holes between them for every 80 atoms. The density of states at the Fermi level, averaged over about 0.1 eV, is 0.67 per eV per atom. Its spin polarisation is 100%, in favour of the majority spin. It is a half-metal: the minority spin has a gap of 1.06 eV, with the Fermi level 0.22 eV above the gap's lower edge."], "on_the_method": {"caveats": ["A moment of about 6 μB marks Eu as trivalent, or nearly so. The real trivalent ion has no moment in its ground state, since its orbital moment, which is left out here, cancels its spin. Functionals also tend to put its one empty majority-spin 4f level too low, which can make a gap far too narrow."]}}, "run_times": {"this_calculation": ["The learned potential PET-OMat, first guess at the structure, which DFT may not use (80 atoms): 8 s on 4 vCPUs (AMD EPYC).", "BLYP single point, 3 runs (80 atoms, spin-polarised): from 92 s (3×3×3 k-mesh) to 3.0 min (32 k-points, light settings) on 16 vCPUs, summing to 7.3 min.", "BLYP single point (80 atoms, 3×3×3 k-mesh, spin-polarised, light settings): 32 min on 32 vCPUs (AMD EPYC).", "BLYP single point (80 atoms, 2×2×2 k-mesh, spin-polarised): 5.8 min on 4 vCPUs (AMD EPYC).", "BLYP relaxation, 9 runs (80 atoms, spin-polarised): from 74 s (4×4×4 k-mesh, 6 steps) to 14 min (4×4×4 k-mesh, 9 steps) on 16 vCPUs, summing to 48 min.", "BLYP single point, 105 runs (spin-polarised): from 15 s (80 atoms, 3×3×3 k-mesh, light settings) to 10 min (80 atoms, 96 k-points) on 16 vCPUs, summing to 3.5 h.", "BLYP single point (80 atoms, 3×3×3 k-mesh, spin-polarised, light settings): 95 s on 32 vCPUs (AMD EPYC).", "BLYP single point, with its SCF unconverged (80 atoms, 3×3×3 k-mesh, spin-polarised, light settings): 28 min on 16 vCPUs (AMD EPYC).", "BLYP single point with band energies, 2 runs (80 atoms, 5×5×5 k-mesh, spin-polarised): 99 s (bands at 19 k-points) and 3.7 min (bands at 2 k-points) on 16 vCPUs.", "Together these used 98 vCPU-hours."]}}